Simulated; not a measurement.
{"formula": "Gd2ZnTiO6", "space_group": "P2_1/c", "property": "magnetic ordering temperature, exchange couplings and magnons", "method": {"name": "r²SCAN fit to collinear orders' energies, with a classical Monte Carlo", "program": "The DFT code and UppASD 6.0.2", "known_error": "Our tests had too few crystals with such spins to give its error."}, "notes": ["The couplings are from the energies of collinear orders, with the relaxed crystal held. 14 runs were made, in cells of up to 40 atoms. The k-meshes have 24 to 36 points.", "The magnons are from linear spin-wave theory without anisotropy.", "The Curie–Weiss temperature is much rougher than an ordering temperature, and can have the wrong sign where couplings compete.", "A coupling's neighbours are the number of such pairs that an atom of its first site has, on average.", "With the same couplings, quantum spins S would have mean-field and Curie–Weiss temperatures (S + 1)/S times as large as these classical ones.", "The model leaves out the spins' dipolar energy, which matters where they order at a few kelvin.", "The remaining notes are on the crystal's structure and ground state.", "In a wide-gap oxide of Ti, V, Nb, Ta, Mo or W, the gap in r²SCAN is typically 0 to 15% below the measured edge of absorption, by our tests.", "r²SCAN can choose the wrong magnetic order, or give one to a crystal that really has none."], "values": {"neel_temperature_K": 4.7, "mean_field_temperature_K": 6.6, "curie_weiss_temperature_K": -6.3, "model_keeps_the_order": true, "magnon_bandwidth_meV": 0.52, "fastest_magnon_speed_km_per_s": 0.17, "mean_spins_with_what_they_induce_μB": {"Gd": 7.0}, "chief_couplings": [{"pair": "Gd–Gd", "distance_Å": 3.77, "neighbours": 2, "spins": "opposed", "J_meV": -0.38}, {"pair": "Gd–Gd", "distance_Å": 3.89, "neighbours": 1, "spins": "opposed", "J_meV": -0.3}, {"pair": "Gd–Gd", "distance_Å": 3.94, "neighbours": 1, "spins": "opposed", "J_meV": -0.38}, {"pair": "Gd–Gd", "distance_Å": 4.03, "neighbours": 2, "spins": "opposed", "J_meV": -0.12}, {"pair": "Gd–Gd", "distance_Å": 5.11, "neighbours": 2, "spins": "parallel", "J_meV": -0.02}, {"pair": "Gd–Gd", "distance_Å": 5.36, "neighbours": 2, "spins": "parallel", "J_meV": 0.04}]}, "structure": {"cell": {"a": 5.356, "b": 5.66, "c": 9.328, "beta": 124.57}, "sites": [["Gd", "4e", 0.2311, 0.0666, 0.7484], ["Zn", "2a", 0, 0, 0], ["Ti", "2d", 0.5, 0, 0.5], ["O", "4e", 0.1508, 0.1862, 0.4472], ["O", "4e", 0.2581, 0.7074, 0.4414], ["O", "4e", 0.3662, 0.0382, 0.2576]], "relaxed_in": "r²SCAN", "starting_structure": "a calculated one from the Materials Project"}, "ground_state": {"method": "r²SCAN", "program": "dft", "energy_above_hull_meV_per_atom": 18, "magnetic_order": "antiferromagnetic"}, "notes_on_the_results": {"notes": ["They are fitted to E = −Σ J e·e over pairs of unit vectors, so a positive J favours parallel spins. There are 7 couplings, out to 5.4 Å, which take in those of longer bonds. Of the couplings, 1 is too small to tell from none, and taken as none. The fit misses the energies by 0.01 meV per spin, where those energies span 1.7 meV per spin.", "All of one atom's couplings add up to: Gd +1.71 meV. In such a sum each counts as positive where it favours this order. In the model, parallel spins lie 1.7 meV per spin above this order, with the structure held.", "In the model this order is stable against every small turn, so no spiral, canting or other order lies lower."]}, "run_times": {"this_property": ["r²SCAN single point, 3 runs (20 atoms, 36 k-points, spin-polarised): 23 to 34 s each on 4 vCPUs (AMD EPYC), summing to 90 s.", "r²SCAN single point, 11 runs (spin-polarised): from 14 s (20 atoms, 36 k-points) to 53 s (40 atoms, 24 k-points) on 16 vCPUs (AMD EPYC), summing to 4.0 min.", "UppASD, classical Heisenberg Monte Carlo temperature scan with the model's ground state and spin waves (4 spins and 20 couplings per cell, supercells of some thousands of spins): 31 s on 16 vCPUs (AMD EPYC).", "Together these used 77 vCPU-minutes."]}}